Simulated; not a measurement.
{"formula": "TbNi4Si", "space_group": "Cmmm", "property": "electric field gradients and quadrupole couplings", "method": {"name": "r²SCAN", "program": "our DFT code", "known_error": "In our tests on 74 crystals, 83 quadrupole couplings of various elements lay typically 10% from the measured ones, and within 25% four times in five, though small ones can be far off."}, "notes": ["The gradients are for atoms at rest. Vzz is the tensor's principal value of largest size. A coupling is the size of eQVzz/h, for the isotope's tabulated quadrupole moment Q (Stone, IAEA, INDC(NDS)-0833, 2021). A site's number counts its element's sites in the structure's order.", "In our tests on five metals of lanthanides with 4f in the core, each relaxed in both codes, our DFT code's and VASP's gradients at atoms other than the lanthanide and Pt differed by up to a quarter, and small ones and their asymmetries by more.", "Any hyperfine field from the 4f moments of Tb is left out.", "The remaining notes are on the crystal's structure and ground state.", "Tb is calculated as trivalent, with its 4f electrons held in the core, so their moment and levels are left out. Its PAW file is pslibrary's, regenerated with an added f projector that was set by agreement with VASP."], "caution": "Some of these results are doubtful; see the notes after them.", "values": {"sites": {"Tb": {"Vzz_1e21_V_per_m2": null}, "Ni1": {"Vzz_1e21_V_per_m2": 2.43, "asymmetry": 0.06, "Vzz_axis": "at 51° to its shortest bond (to Si)", "isotope": "61Ni", "quadrupole_coupling_size_MHz": 9.5, "highest_NQR_line_MHz": 4.75}, "Ni2": {"Vzz_1e21_V_per_m2": -1.05, "asymmetry": 0.79, "Vzz_axis": "along b (towards a neighbouring Ni)", "isotope": "61Ni", "quadrupole_coupling_size_MHz": 4.12, "highest_NQR_line_MHz": 2.27}, "Si": {"Vzz_1e21_V_per_m2": 2.68, "asymmetry": 0.09}}}, "structure": {"cell": {"a": 5.024, "b": 8.106, "c": 3.917}, "sites": [["Tb", "2a", 0, 0, 0], ["Ni", "4f", 0.25, 0.25, 0.5], ["Ni", "4i", 0, 0.3412, 0], ["Si", "2c", 0.5, 0, 0.5]], "relaxed_in": "r²SCAN", "starting_structure": "a calculated one from the Materials Project"}, "ground_state": {"method": "r²SCAN", "program": "our DFT code", "energy_above_hull_meV_per_atom": 0, "magnetic_order_without_4f_moments": "none"}, "notes_on_the_results": {"notes": ["In 10²¹ V/m², Vzz comes out as +15.8 (asymmetry 0.08) at Tb. That isn't given as a value, since the 4f electrons are frozen as a round shell, which leaves out their own gradient.", "By Löwdin's projections, Ni1's d orbitals hold 8.87 electrons, and dxy + dx²−y² − (dxz + dyz)/2 − dz² is −0.08, with z along the axis of Vzz; Ni2's d orbitals hold 8.89 electrons, and dxy + dx²−y² − (dxz + dyz)/2 − dz² is −0.08, with z along the axis of Vzz. These counts move charge from anions to cations, so they compare only between sites with like neighbours, and to about 0.03 electron. A positive imbalance makes Vzz more positive, but uneven p orbitals, which aren't counted, often outweigh it.", "The gradient at Ni1 and Ni2 is less sure than the known error says. In our repeats of gradients over 0.3 × 10²¹ V/m² that passed our other checks, our DFT code's and VASP's sizes differed by over a quarter at 17 of 48 sites of Ni and 12 of 44 of Ir, against 4% of all others.", "At Si, a coarser mesh of k-points may change the gradient by up to a quarter, or by 0.04 × 10²¹ V/m² where it is small."]}, "run_times": {"this_property": ["Our DFT code, r²SCAN single point with electric field gradients (6 atoms, 4,992 k-points): 26 s on 16 vCPUs (AMD EPYC).", "Our DFT code, r²SCAN single point with electric field gradients (6 atoms, 2,400 k-points): 43 s on 4 vCPUs (AMD EPYC).", "Our DFT code, r²SCAN single point (6 atoms, 1,080 k-points): 29 s on 4 vCPUs (AMD EPYC).", "Together these used 12 vCPU-minutes."]}}